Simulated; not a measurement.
{"formula": "Mn3Fe2O8", "space_group": "Pmn2_1", "property": "Bader charges", "method": {"name": "r²SCAN+U (U = 1.7 eV on Mn and 2.5 eV on Fe), with Bader's analysis of the density", "program": "our DFT code", "known_error": "In our tests on over 100 crystals, our DFT code's and VASP's mean charges of an element differed by 0.01 e in the median, and by about 0.3 e at most, in perchlorates, where our DFT code's match a calculation with all the electrons."}, "notes": ["Sites are numbered by element in the order of the structure's list, and are given only where an element's atoms differ by 0.05 e or more.", "A Bader charge is not an oxidation state: in a salt it's usually smaller, and in an alloy it also counts how the atoms share the space.", "Our own script averages the atoms' charges, and gives any maximum of the density on a bond between two like atoms of a non-metal or metalloid to those atoms.", "The remaining notes are on the crystal's structure and ground state.", "In our tests on oxides, the gap in r²SCAN with a U missed measured ones by 0.5 eV on average, and was about as often too wide as too narrow.", "r²SCAN+U can choose the wrong magnetic order, or give one to a crystal that really has none."], "values": {"mean_charges_e": {"Mn": 1.91, "Fe": 1.84, "O": -1.18}, "charges_of_unlike_sites_e": {"Mn1": 1.85, "Mn2": 1.94, "Fe1": 1.81, "Fe2": 1.88, "O1": -1.15, "O2": -1.11, "O3": -1.18, "O4": -1.22, "O5": -1.21, "O6": -1.16}, "mean_basin_volumes_Å3": {"Mn": 7.2, "Fe": 8.9, "O": 12.0}}, "structure": {"cell": {"a": 5.728, "b": 5.139, "c": 9.188}, "sites": [["Mn", "2a", 0, 0.1849, 0], ["Mn", "4b", 0.2434, 0.3213, 0.4947], ["Fe", "2a", 0, 0.8067, 0.6736], ["Fe", "2a", 0, 0.8149, 0.2889], ["O", "2a", 0, 0.1727, 0.3852], ["O", "2a", 0, 0.4534, 0.6119], ["O", "2a", 0, 0.5552, 0.1132], ["O", "2a", 0, 0.8276, 0.8798], ["O", "4b", 0.2285, 1.0022, 0.1192], ["O", "4b", 0.2442, 0.3454, 0.8913]], "relaxed_in": "r²SCAN+U (U = 1.7 eV on Mn and 2.5 eV on Fe)", "starting_structure": "a guess, made by putting other elements into another crystal's structure, and relaxing or resizing it with learned potentials"}, "ground_state": {"method": "r²SCAN+U", "program": "our DFT code", "energy_above_hull_meV_per_atom": 35, "magnetic_order": "ferrimagnetic"}, "run_times": {"this_property": ["Our DFT code, r²SCAN+U single point with Bader charges (26 atoms, 150 k-points, spin-polarised): 1.8 min on 16 vCPUs (Intel Xeon)."]}}